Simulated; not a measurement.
{"formula": "NiPt3O6", "space_group": "Cmmm", "property": "magnetic ordering temperature, exchange couplings and magnons", "method": {"name": "r²SCAN+U (U = 2.4 eV on Ni) fit to collinear orders' energies, with a classical Monte Carlo", "program": "The DFT code and UppASD 6.0.2", "known_error": "On oxides and fluorides with a U it was mostly too low, and came within a quarter of the measured ordering temperature for 7 of 9 in our first test but only 1 of 11 in a second, where it gave 0.1 to 2 times the measured one, and it was far too high for a ferromagnetic iodide."}, "notes": ["The couplings are from the energies of collinear orders, with the relaxed crystal held. 16 runs were made, in cells of up to 40 atoms. The k-meshes have 45 to 105 points.", "The magnons are from linear spin-wave theory without anisotropy.", "The Curie–Weiss temperature is much rougher than an ordering temperature, and can have the wrong sign where couplings compete.", "A coupling's neighbours are the number of such pairs that an atom of its first site has, on average.", "With the same couplings, quantum spins S would have mean-field and Curie–Weiss temperatures (S + 1)/S times as large as these classical ones.", "With a U the couplings and magnons may still be too strong. Classical spins order too low, which can hide that in the temperature.", "The values leave out spin–orbit coupling.", "The remaining notes are on the crystal's structure and ground state.", "In our tests on oxides of divalent Mn or Ni, the gap in r²SCAN with a U was mostly too narrow, by up to 1.8 eV.", "r²SCAN+U can choose the wrong magnetic order, or give one to a crystal that really has none."], "caution": "Some of these results are doubtful; see the notes after them.", "structure": {"cell": {"a": 7.145, "b": 9.889, "c": 3.159}, "sites": [["Ni", "2a", 0, 0, 0], ["Pt", "2b", 0.5, 0, 0], ["Pt", "4f", 0.25, 0.25, 0.5], ["O", "4j", 0, 0.147, 0.5], ["O", "8p", 0.2104, 0.3727, 0]], "relaxed_in": "r²SCAN+U (U = 2.4 eV on Ni)", "starting_structure": "a calculated one from the Materials Project"}, "values": {"neel_temperature_K": 12, "mean_field_temperature_K": 17, "curie_weiss_temperature_K": -14, "model_keeps_the_order": true, "magnon_bandwidth_meV": 5.6, "fastest_magnon_speed_km_per_s": 2.4, "slowest_magnon_speed_km_per_s": 1.1, "mean_spins_with_what_they_induce_μB": {"Ni": 2.0}, "chief_couplings": [{"pair": "Ni–Ni", "distance_Å": 3.16, "neighbours": 2, "spins": "opposed", "J_meV": -1.06}, {"pair": "Ni–Ni", "distance_Å": 6.1, "neighbours": 4, "spins": "opposed", "J_meV": -0.46}, {"pair": "Ni–Ni", "distance_Å": 6.32, "neighbours": 2, "spins": "parallel", "J_meV": -0.19}, {"pair": "Ni–Ni", "distance_Å": 6.87, "neighbours": 8, "spins": "parallel", "J_meV": 0.1}]}, "ground_state": {"method": "r²SCAN+U", "program": "dft", "energy_above_hull_meV_per_atom": 0, "magnetic_order": "antiferromagnetic"}, "notes_on_the_results": {"notes": ["They are fitted to E = −Σ J e·e over pairs of unit vectors, so a positive J favours parallel spins. There are 5 couplings, out to 7.1 Å, which take in those of longer bonds. Of the couplings, 1 is too small to tell from none, and taken as none. The fit misses the energies by 0.09 meV per spin, where those energies span 4.0 meV per spin. So large a misfit could hide weak couplings that matter, so the results are rough.", "All of one atom's couplings add up to: Ni +4.39 meV. In such a sum each counts as positive where it favours this order. In the model, parallel spins lie 4.0 meV per spin above this order, with the structure held.", "In the model this order is stable against every small turn, so no spiral, canting or other order lies lower."]}, "run_times": {"this_property": ["r²SCAN+U single point, 4 runs (20 atoms, spin-polarised): from 19 s (75 k-points) to 26 s (84 k-points) on 4 vCPUs (AMD EPYC), summing to 85 s.", "r²SCAN+U single point, 12 runs (spin-polarised): from 9 s (20 atoms, 105 k-points) to 29 s (40 atoms, 48 k-points) on 16 vCPUs (AMD EPYC), summing to 3.4 min.", "UppASD, classical Heisenberg Monte Carlo temperature scan with the model's ground state and spin waves (2 spins and 16 couplings per cell, supercells of some thousands of spins): 24 s on 16 vCPUs (AMD EPYC).", "Together these used 66 vCPU-minutes."]}}